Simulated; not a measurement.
{"formula": "Mg2SiS4", "space_group": "Pnma", "property": "self-trapping of a carrier as a small polaron", "of": {"carrier": "electron"}, "method": {"name": "r²SCAN supercell at one k-point, searched from several distortions in PBEsol, with the carrier's self-interaction avoided by taking its energy from an orbital of the distorted, neutral cell and its forces from a run with a twentieth of it, and corrected for the cell's size", "program": "VASP 6.6.1, with our DFT code for the permittivities, and pydefect 0.10.1 for the correction", "known_error": "In 34 cases in oxides and halides, of which only three were free holes, it agreed with measurement on whether a carrier traps itself."}, "notes": ["A starting distortion around a single atom was calculated for Si and Mg, and for no other element.", "The remaining notes are on the crystal's structure and ground state.", "The gap in r²SCAN is typically 20 to 30% too narrow, by our tests."], "values": {"trapping_energy_eV": 0.0}, "structure": {"cell": {"a": 12.722, "b": 7.434, "c": 5.926}, "sites": [["Mg", "4a", 0, 0, 0], ["Mg", "4c", 0.2312, 0.25, 0.4927], ["Si", "4c", 0.4105, 0.25, 0.9059], ["S", "4c", 0.065, 0.25, 0.739], ["S", "4c", 0.4078, 0.25, 0.2611], ["S", "8d", 0.1661, 0.5242, 0.2533]], "relaxed_in": "r²SCAN", "starting_structure": "a calculated one from the Materials Project"}, "ground_state": {"method": "r²SCAN", "program": "our DFT code", "energy_above_hull_meV_per_atom": 0, "magnetic_order": "none"}, "notes_on_the_results": {"notes": ["The supercell has 56 atoms, and its images lie 9.5 Å apart. In that cell, at one mean-value k-point, away from Γ, VASP relaxed three starting distortions with PBEsol, and then with r²SCAN the lowest that stayed localised and the likeliest that didn't. In r²SCAN, at that k-point, the undistorted cell's lowest empty orbital is 52% on S, 41% on Si and 7% on Mg, counting only what lies within spheres about the atoms, which would miss much of it if it is s-like. The electron's level is the energy of the lowest empty orbital of the distorted, neutral cell.", "A localised electron is only metastable, and costs 0.11 eV more than a free one at the conduction-band bottom. So the trapping energy is given as 0. Its level lies 1.12 eV below that edge, and the distortion costs 1.23 eV.", "34% of its orbital is on one Si, with 52% in all on three S nearby. The Si's 4 bonds to S, of 2.11 to 2.15 Å, lengthen by between 0.09 and 0.17 Å. The Si moves 0.22 Å relative to those neighbours.", "These energies already include pydefect's correction for the cell's small size, mostly for the ions' polarisation beyond it. It lowers the electron's energy by 0.20 eV and deepens its level by 0.40 eV, but those parts depend on the supercell, and only the totals belong to the crystal. The correction uses a high-frequency permittivity of 4.5 to 4.9 by axis, and a static permittivity of 8.5 to 9.5 by axis."]}, "run_times": {"this_property": ["Our DFT code, r²SCAN single point (28 atoms, 16 k-points): 14 s on 4 vCPUs (AMD EPYC).", "Our DFT code, r²SCAN DFPT Γ-point phonons, permittivity and Born charges with their ground state (28 atoms, 16 k-points, further k-points of its own for the field's response): 87 s on 16 vCPUs (AMD EPYC).", "pydefect, finite-size charge corrections, 4 runs: 2 to 4 s each on 4 vCPUs, summing to 12 s."]}}